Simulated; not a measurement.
{"property": "capture of carriers at a defect's level", "host": "Hf₀.₅Zr₀.₅O₂ in hafnia's polar orthorhombic form, with Hf and Zr in alternate (001) planes", "formula": "HfZrO4", "space_group": "Pc", "defect": "La on a site of Zr next to an interstitial H", "symbol": "La_Zr–H_i", "level": "(-1/-2)", "method": "Every value is calculated by DFT, and not measured, in our plane-wave PAW DFT code. Each is under its method's name: the screened hybrid HSE06; DD-r²SCAN, which is r²SCAN with a share of 1/ε∞ = 0.205 of unscreened exact exchange; the middle-range hybrid HISS; or plain r²SCAN, whose gap is too narrow. The cell has 144 sites, on r²SCAN's lattice, with one mean-value k-point and smooth cutoffs centred on 510 eV (HSE06 and HISS) and 540 eV (DD-r²SCAN and r²SCAN). Each charge's start came from a search of many sites, shapes and spins in r²SCAN and HSE06, on an earlier build. HSE06 relaxed those starts. To find two states that a downhill path joins, one charge's structure is then given the other charge and relaxed. Each method relaxed both states at those spins, and followed each along the line through the minima, with closed shells kept unpolarised. Lower electronic states were searched for at both minima's structures, and not at the other points. The points take a looser SCF tolerance than the default, which moved a test's energy by under 0.2 meV. Where the carrier leaves its orbital on the defect, the difference of the two curves is extended as a straight line. Levels have Kumagai and Oba's correction (Phys. Rev. B 89, 195205), and count from that method's own band edges. The ions beyond the cell are added, as a second vibration that a point charge displaces, to the relaxation energies, Huang–Rhys factors, light, barriers and cross-sections. Cross-sections follow Alkauskas, Yan and Van de Walle (Phys. Rev. B 90, 075202), on each method's anharmonic curves. All take HSE06's electron–phonon coupling with the bands within 26 meV of the edge, uncorrected for the cell's charge, and a point charge's Sommerfeld factor at HSE06's harmonic mean mass. That analysis is by our own code. There is no spin–orbit coupling, dispersion term, vibrational entropy or narrowing of the gap by vibrations.", "lab_check": {"result": "This kind missed most of the marks that were set before it was compared with measurements. Only its levels passed. The figures are HSE06's, mostly for Si, Ge and GaN, and no gate oxide or silicon nitride was checked.", "levels": "Passed in HSE06 and DD-r²SCAN, and missed in the other two. 55 of 57 were found, and missed by 0.13 eV on average (10% of the gap), and by up to 0.67. DD-r²SCAN's missed by 0.13, HISS's by 0.18 and r²SCAN's by 0.28. Differences within a host missed by 0.14 eV, which is 90% of their mean size, though those over 0.2 eV had the right sign in 93% of pairs. The only three in oxides (Ga₂O₃ and ZnO) were all about 0.4 eV too shallow (34 to 71% of their depth). HSE06's gaps of GaN and AlN are 8% too narrow, and the other hybrids' 5 to 16% too wide. Oxides' gaps may be further off.", "relaxation_energies": "Missed. 20 were too large by 0.17 eV on average (53% of the measured mean), as an offset and not a factor, and the other hybrids' were larger still. In GaN about 0.07 eV of that comes from how the measured ones are defined. Changes within a host were good to 28%, and those over 0.1 eV had the right sign in 96% of pairs. Ten phonon energies were 37% too low, largely as they leave out the ions beyond the cell.", "light": "Missed. All 16 energies were too low, by 0.45 eV on average (17%; DD-r²SCAN's missed by 12% and HISS's by 11%) and by up to 1.3 in ZnO, though changes over 0.2 eV within a host all had the right sign. Ten widths in GaN were within 11% on average, but their order was unreliable.", "cross_sections": "Missed badly. 30 of 44 got a value. The 16 that release under three times their relaxation energy were off by a median factor of 10, and by up to 10⁵. The other 14 were off by a median factor of about 6,000, and by up to 10¹⁰ or more, nearly all too low, as were all 7 at attractive centres.", "barriers": "Missed. The cross-sections' own had a value for only 11, which missed by 0.02 eV on average, or as much as their size. Of the 16 classical barriers on the curves, 8 were under 0.1 eV, and the rest were 0.12 to 2.3 eV. So a high barrier or a small cross-section here doesn't show that the real capture is slow."}, "known_error": "A random sample, of 69 levels of 25 defects, was repeated in HSE06 in a cell about twice as large, at one k-point. In gaps over 2 eV the levels moved by 0.3% of the gap on average, the relaxation energies by 1.5% of their mean and the barriers by 5% of theirs. In narrower gaps those were 1.3%, 7% and 27%, the last mostly in a few cases. Cross-sections typically moved under twofold, but at worst by over 10⁵ (in Ge). By the later, fuller set of those repeats, about one in nine distances between the minima, and one in seven Huang–Rhys factors, moved by 10% or more. Searching 26 crossings in all coordinates changed their barriers by about 20% of their mean, and lowered 5 by over 0.1 eV. In a small cell, VASP's HSE06 repeated 172 sums of the two relaxation energies to 0.3% of their mean in the wider gaps, and to 0.5% in the narrower. In one more it ended in another electronic state, and was 55% higher. A barrier that rests on an extended curve is rough. Searching 61 defects again, with three times the random moves, found a lower state at 7 of their 183 stable charges (4%).", "definitions": "Q is the mass-weighted distance along the straight line from the higher charge's minimum (x = 0) to the lower's (x = 1). A charge's relaxation energy is its energy at the other's structure above its own minimum. Its phonon energy is from the cell's curvature along Q about that minimum, and its Huang–Rhys factor counts the phonons in its relaxation. A barrier on the curves is the least classical energy at which the two states meet, with the carrier at its band's edge. Tunnelling or a crossing off the line can make a real activation energy far lower, and a repulsive centre's field adds to it. Marcus's is (released − λ)²/4λ, for the mean relaxation energy λ, where the two are within twofold. A capture is inverted if it releases more than the final charge's relaxation energy. Light's energies are vertical ones, between the level and that band's edge. They're given where they lie in the gap and both charges keep the carrier on the defect, and don't show that it glows. A width is at half height, for a Gaussian. It takes one vibration along the line for all those in the cell, and so is narrower than they would give wherever soft and stiff ones both take part. A cross-section is for direct capture by many phonons alone, into one final structure, and is the coefficient over √(3kT/m), with the density-of-states mass. It leaves out capture through excited or hydrogen-like states, other vibrations, Auger capture and light, so a real one can be far larger. The carrier is taken to be in its band, though many oxides trap holes by themselves. A host's atom between the sites, with an empty site beside it, has sometimes just swung aside by about 1 Å, with its bonds whole. A small v is a vacancy.", "notes_with_values_in_HSE06_unless_they_name_another_method": ["In this host HSE06 traps a hole with no defect, about 0.35 eV from its band's edge. So a defect binds one only by as much as its level is deeper than that.", "Some of these results are doubtful; see the notes after them."], "band_gap_eV": {"HSE06": 5.62, "DD-r²SCAN": 6.33, "HISS": 6.49, "r²SCAN": 4.47}, "level_above_valence_band_eV": {"HSE06": 2.1, "DD-r²SCAN": 2.49, "HISS": 2.66, "r²SCAN": 1.39}, "distance_between_the_minima_u½Å": {"HSE06": 5.26, "DD-r²SCAN": 5.25, "HISS": 5.17, "r²SCAN": 5.33}, "longest_move_of_an_atom_Å": {"HSE06": 0.6, "DD-r²SCAN": 0.59, "HISS": 0.59, "r²SCAN": 0.6}, "part_of_each_relaxation_energy_from_ions_beyond_the_cell_eV": 0.29, "states": [{"charge": -1, "net_spin_μB": 1, "structure_in_HSE06": "One La lies on a 7-fold site of Zr, with 8 O at 2.26 to 2.99 Å and 1 H at 2.35 Å. One H lies between the sites, with 1 O at 1.62 Å. Those two atoms are 2.35 Å apart.", "relaxation_energy_eV": {"HSE06": 1.59, "DD-r²SCAN": 1.68, "HISS": 1.81, "r²SCAN": 1.33}, "phonon_energy_meV": {"HSE06": 22, "DD-r²SCAN": 23, "HISS": 24, "r²SCAN": 21}, "Huang_Rhys_factor": {"HSE06": 63.0, "DD-r²SCAN": 65.0, "HISS": 68.0, "r²SCAN": 54.0}}, {"charge": -2, "net_spin_μB": 0, "structure_in_HSE06": "One La lies on a 7-fold site of Zr, with 8 O at 2.31 to 3.02 Å and 1 H at 2.36 Å. One H lies between the sites, with 1 Hf at 2.05 Å, 1 Zr at 2.11 Å, 4 O at 2.21 to 2.32 Å and 1 La at 2.36 Å. Those two atoms are 2.36 Å apart. Of the host's other atoms, these have drawn together: Hf–O from 3.28 to 2.27 Å.", "relaxation_energy_eV": {"HSE06": 2.41, "DD-r²SCAN": 2.46, "HISS": 2.56, "r²SCAN": 2.23}, "phonon_energy_meV": {"HSE06": 32, "DD-r²SCAN": 32, "HISS": 33, "r²SCAN": 31}, "Huang_Rhys_factor": {"HSE06": 69.0, "DD-r²SCAN": 70.0, "HISS": 71.0, "r²SCAN": 66.0}}], "electron_capture": {"reaction": "La_Zr–H_i(-1) + e⁻ → La_Zr–H_i(-2)", "centre": "repulsive", "energy_released_eV": {"HSE06": 3.52, "DD-r²SCAN": 3.84, "HISS": 3.84, "r²SCAN": 3.08}, "Marcus's_barrier_eV": {"HSE06": 0.29, "DD-r²SCAN": 0.38, "HISS": 0.31, "r²SCAN": 0.24}, "emitted_light_eV": {"HSE06": 1.11, "DD-r²SCAN": 1.38, "HISS": 1.28, "r²SCAN": 0.85}, "its_width_at_0_K_eV": {"HSE06": 0.61, "DD-r²SCAN": 0.62, "HISS": 0.64, "r²SCAN": 0.58}, "absorbed_light_that_frees_the_carrier_eV": {"HSE06": 5.11, "DD-r²SCAN": 5.52, "HISS": 5.65, "r²SCAN": 4.41}, "direct_multiphonon_cross_section_at_300_K_cm²": {"HSE06": 5.7e-19, "DD-r²SCAN": 3.4e-20, "HISS": 1.6e-19, "r²SCAN": 2.8e-18}, "its_range_among_the_hybrids_in_decades": 1.2, "in_HSE06": {"coupling_eV_per_u½Å": 0.0079, "coupling_taken_at": "La_Zr–H_i(-2)", "Sommerfeld_factor_at_300_K": 0.015, "coefficient_at_300_K_cm³_per_s": 4.9e-12, "cross_section_cm²": {"150 K": 2.8e-20, "450 K": 2.9e-18}, "its_activation_energy_near_300_K_eV": 0.11}}, "hole_capture": {"reaction": "La_Zr–H_i(-2) + h⁺ → La_Zr–H_i(-1)", "centre": "attractive", "energy_released_eV": {"HSE06": 2.1, "DD-r²SCAN": 2.49, "HISS": 2.66, "r²SCAN": 1.39}, "barrier_on_the_curves_eV": {"r²SCAN": 0.0}, "Marcus's_barrier_eV": {"HSE06": 0.0, "DD-r²SCAN": 0.02, "HISS": 0.03, "r²SCAN": 0.02}, "emitted_light_eV": {"HSE06": 0.51, "DD-r²SCAN": 0.81, "HISS": 0.85, "r²SCAN": 0.06}, "its_width_at_0_K_eV": {"DD-r²SCAN": 0.47, "HISS": 0.5}, "absorbed_light_that_frees_the_carrier_eV": {"HSE06": 4.51, "DD-r²SCAN": 4.95, "HISS": 5.22, "r²SCAN": 3.61}, "doubts_on_the_cross_section": "With the coupling at La_Zr–H_i(-2) instead, HSE06 gives 5.6e-15 cm². A value over 1.7e-14 cm² passes what s-wave scattering allows at 300 K, so it only shows that the capture is very fast.", "direct_multiphonon_cross_section_at_300_K_cm²": {"HSE06": 5.9e-14, "DD-r²SCAN": 3e-15, "HISS": 3e-15, "r²SCAN": 7e-13}, "its_range_among_the_hybrids_in_decades": 1.3, "in_HSE06": {"coupling_eV_per_u½Å": 0.019, "coupling_taken_at": "La_Zr–H_i(-1)", "Sommerfeld_factor_at_300_K": 18.0, "coefficient_at_300_K_cm³_per_s": 4.4e-07, "cross_section_cm²": {"150 K": 8.3e-14, "450 K": 5.5e-14}, "its_activation_energy_near_300_K_eV": -0.01}}, "agreement_between_methods": {"the_level_lies": {"in the gap's lower half": "HSE06, DD-r²SCAN, HISS and r²SCAN"}, "the_lower_barrier_on_the_curves_is": {"the hole's": "HSE06 and r²SCAN", "neither, within 0.05 eV or both too high": "DD-r²SCAN and HISS"}, "the_electron's_capture_is": {"inverted": "HSE06, DD-r²SCAN, HISS and r²SCAN"}, "the_hole's_capture_is": {"inverted": "HSE06, DD-r²SCAN, HISS and r²SCAN"}, "range_of_λ_among_the_hybrids_as_percent_of_its_mean": 9}, "atoms_in_HSE06": {"orbital_that_takes_the_carrier": "By Löwdin's projections at x = 0.4 and one k-point, which can make like atoms differ, it has 35% on H1 (mostly s), 20% on O1 (mostly p) and 10% on Hf1 (mostly d), and 2% on the half of the atoms that is furthest from the defect.", "bonds_and_near_distances_that_change_most_Å_from_-1_to_-2": ["Hf2–O1 3.083 → 2.274", "H1–O1 1.62 → 2.25", "Zr1–H1 2.486 → 2.113", "Zr2–O12 3.162 → 2.924", "Hf1–H1 2.239 → 2.051", "Hf2–O14 2.124 → 2.292", "O13–Zr1 2.202 → 2.359"], "columns": "atom | place at x = 0, in Å from the defect's middle | move to x = 1, in Å | moments at x = 0 and 1, in μB | Bader charges likewise", "nearest_atoms": ["La1 | -0.08 -1.17 -0.12 | 0.04 0.11 -0.01 | 0.05 0.00 | 2.17 2.16", "H1 | 0.08 1.17 0.12 | 0.23 0.07 0.15 | 0.30 0.00 | -0.10 -0.56", "O1 | 0.88 0.58 -1.17 | 0.34 -0.32 -0.37 | 0.25 0.00 | -1.25 -1.37", "Hf1 | 0.18 1.48 2.33 | 0.01 0.02 -0.03 | 0.11 0.00 | 2.72 2.71", "O2 | -1.44 2.50 1.09 | -0.01 0.01 -0.01 | 0.05 0.00 | -1.39 -1.39", "O3 | 1.36 -2.36 1.20 | 0.00 0.02 -0.01 | 0.00 0.00 | -1.38 -1.39", "O4 | 1.28 2.88 1.08 | 0.05 0.11 0.04 | 0.04 0.00 | -1.39 -1.39", "O5 | -2.04 -0.14 -1.02 | 0.02 0.00 -0.01 | 0.01 0.00 | -1.35 -1.36", "O6 | -0.78 -0.24 1.98 | 0.01 0.01 0.00 | 0.04 0.00 | -1.36 -1.36", "O7 | 1.87 0.39 1.53 | 0.06 0.02 0.10 | 0.02 0.00 | -1.39 -1.38", "O8 | -1.32 -2.69 -1.52 | 0.02 0.03 0.01 | 0.00 0.00 | -1.39 -1.40", "O9 | -1.48 -2.67 1.19 | 0.02 0.03 -0.01 | 0.00 0.00 | -1.38 -1.38", "O10 | -1.18 2.48 -1.50 | -0.01 -0.06 -0.02 | 0.01 0.00 | -1.39 -1.40", "O11 | 1.55 -2.35 -1.52 | 0.01 -0.05 0.02 | 0.00 0.00 | -1.38 -1.37", "Zr1 | 2.52 1.52 -0.23 | -0.15 -0.05 0.07 | 0.01 0.00 | 2.74 2.68", "Hf2 | 2.83 -1.22 -2.74 | -0.10 0.16 0.13 | 0.00 0.00 | 2.78 2.79", "O12 | 1.92 0.44 -3.55 | -0.04 -0.07 -0.27 | 0.01 0.00 | -1.37 -1.36", "O13 | 4.08 2.46 -1.47 | -0.03 -0.01 -0.02 | 0.00 0.00 | -1.39 -1.39", "Zr2 | -0.14 -1.22 -5.27 | 0.03 0.02 0.01 | 0.00 0.00 | 2.74 2.74", "O14 | 3.85 -2.59 -4.00 | -0.04 0.04 0.02 | 0.00 0.00 | -1.39 -1.40"]}, "curves_in_HSE06": {"columns": "x | Q in u½Å | the cell's energy in eV above its own minimum, of La_Zr–H_i(-1) | of La_Zr–H_i(-2). Brackets mark a point that the curve leaves out, as one charge's electrons are changing their state there or before it, and a dash one that wasn't obtained.", "points": ["-0.92 | -4.82 | 1.360 | (5.133)", "-0.60 | -3.14 | 0.600 | (4.351)", "-0.31 | -1.62 | 0.158 | 3.283", "0.00 | 0.00 | 0.000 | 2.121", "0.20 | 1.05 | 0.060 | 1.448", "0.40 | 2.10 | 0.230 | 0.875", "0.60 | 3.16 | 0.496 | 0.423", "0.80 | 4.21 | 0.853 | 0.117", "1.00 | 5.26 | 1.304 | 0.000", "1.22 | 6.44 | 1.959 | 0.199", "1.38 | 7.25 | (2.558) | 0.648", "1.53 | 8.04 | – | 1.460", "1.66 | 8.75 | – | 2.674"]}, "host_crystal": {"primitive_cell_Å": ["0.0000 5.0511 0.0000", "-0.0077 0.0000 5.0781", "5.2654 0.0000 -0.0080"], "supercell_matrix": [[-2, 1, -1], [1, -2, -1], [-1, -2, 1]], "nearest_image_Å": 12.5, "means_over_directions_in_r²SCAN": {"optical_permittivity": 4.88, "static_permittivity": 23.6, "mean_longitudinal_optical_phonon_meV": 83}, "masses_of_one_band_and_valley_in_HSE06": {"electron": {"density_of_states": 1.8, "harmonic_mean": 1.8}, "hole": {"density_of_states": 2.5, "harmonic_mean": 1.7}}}, "notes_on_the_results": {"notes_with_values_in_HSE06_unless_they_name_another_method": ["This La_Zr–H_i(-1) lies 0.24 eV above the lowest that was found at that charge, and so is metastable. The level between the two charges' lowest states is at 2.34 eV from the valence band's edge.", "La_Zr–H_i(-1) is never the lowest charge (a negative U), by at least 1.53 eV: 0 and -2 are equal at 3.87 eV from the valence band's edge.", "In r²SCAN an atom moves by over 0.6 Å, so one straight vibration describes the change only roughly."]}, "run_times": ["HSE06 relaxation and search for lower electronic states in our DFT code, 4 runs (145 atoms): 27 to 41 s each on one H100.", "HSE06 in our DFT code: both charges' relaxations, the points of both curves, and the searches for lower electronic states (145 atoms): 205 s on one H100.", "HSE06 relaxation of the perfect supercell, and band edges in the primitive cell, in our DFT code (144 atoms): 24 s on one H200.", "HSE06 electron–phonon couplings with the band edges in our DFT code (145 atoms): 157 s on one H100.", "DD-r²SCAN in our DFT code: both charges' relaxations, the points of both curves, and the searches for lower electronic states (145 atoms): 318 s on one H100.", "DD-r²SCAN relaxation of the perfect supercell, and band edges in the primitive cell, in our DFT code (144 atoms): 24 s on one H200.", "HISS in our DFT code: both charges' relaxations, the points of both curves, and the searches for lower electronic states (145 atoms): 280 s on one H100.", "HISS relaxation of the perfect supercell, and band edges in the primitive cell, in our DFT code (144 atoms): 34 s on one H200.", "r²SCAN in our DFT code: both charges' relaxations, the points of both curves, and the searches for lower electronic states (145 atoms): 1,041 s on 32 vCPUs (AMD EPYC 9755).", "r²SCAN relaxation of the perfect supercell, and band edges in the primitive cell, in our DFT code (144 atoms): 17 s on 32 vCPUs (AMD EPYC)."]}